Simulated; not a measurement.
{"formula": "Ba2YGaTe5", "space_group": "Cmc2_1", "property": "relaxed structure and ground state", "method": {"name": "PBE", "program": "VASP 6.6.1", "in_general": "The crystal is relaxed with density functional theory in VASP, a plane-wave PAW code, using PBE, a GGA functional, with spin. DFT starts from a learned potential's guess (PET-MAD or PET-OMat) where that lies near the starting structure, and from the starting structure too where the guess goes far. A few collinear magnetic orders are tried wherever a moment survives, and the relaxation keeps the starting symmetry unless such an order lowers it. All this is at 0 K, for perfectly ordered crystals, without zero-point energy, spin–orbit coupling, a Hubbard U or long-range dispersion forces. VASP gives the energies, forces and stresses, and our own optimiser moves the atoms and the cell, with the stress corrected for the finite cutoff.", "caveats": ["Spin–orbit coupling, which is left out, may narrow or close this gap. In our tests on 257 tellurides, pooled over methods from PBE and r²SCAN to hybrids and G₀W₀, it took 0.2 eV off the gap in the median, and up to 0.6."]}, "values": {"volume_Å3_per_atom": 36.51, "density_g_per_cm3": 5.41, "formation_energy_eV_per_atom": -1.32, "band_gap_eV": 0.45, "least_direct_gap_eV": 0.45, "magnetic_order": "none"}, "structure": {"cell": {"a": 4.499, "b": 20.554, "c": 14.212}, "sites": [["Ba", "4a", 0, 0.1219, 0], ["Ba", "4a", 0, 0.1261, 0.363], ["Y", "4a", 0, 0.2052, 0.6625], ["Ga", "4a", 0, 0.4387, 0.2562], ["Te", "4a", 0, 0.0479, 0.6463], ["Te", "4a", 0, 0.2954, 0.0169], ["Te", "4a", 0, 0.3126, 0.3161], ["Te", "4a", 0, 0.3511, 0.68], ["Te", "4a", 0, 0.4998, 0.917]], "relaxed_in": "PBE", "starting_structure": "a measured one from the Crystallography Open Database", "before_relaxation": {"space_group": "Cmc2_1", "cell": {"a": 4.441, "b": 20.035, "c": 14.053}, "sites": [["Ba", "4a", 0, 0.1209, 0], ["Ba", "4a", 0, 0.1275, 0.3618], ["Y", "4a", 0, 0.2049, 0.6622], ["Ga", "4a", 0, 0.4413, 0.2583], ["Te", "4a", 0, 0.0449, 0.6501], ["Te", "4a", 0, 0.296, 0.0171], ["Te", "4a", 0, 0.3128, 0.3164], ["Te", "4a", 0, 0.3527, 0.6797], ["Te", "4a", 0, 0.4982, 0.919]]}}, "measured": ["Measured at 153 K: a = 4.441 Å, b = 20.035 Å and c = 14.053 Å (Yin et al., Inorganic Chemistry, 2012; COD 4330899). The relaxed volume is 5.1% larger. In the measured cell, the relaxed fractional coordinates put every atom within 0.08 Å of its measured place."], "notes_on_the_results": {"notes": ["Relaxed Ba₂YGaTe₅: space group Cmc2_1, 18 atoms in the primitive cell, 36.51 Å³ per atom, 5.41 g/cm³", "Neighbours: Ba1 and Ba2 have 8 Te at 3.45 to 4.34 Å [more Te from 4.72 Å]. Y has 6 Te at 3.01 to 3.24 Å [YTe₆ octahedron, angles 86 to 95°]. Ga has 4 Te (1 at 2.61, 1 at 2.73 and 2 at 2.75 Å) [GaTe₄ tetrahedron, angles 101 to 117°]. Te1 has 2 Ga at 2.75 Å (110° apart), 1 Y at 3.24 Å and 2 Ba at 4.06 and 4.34 Å. Te2 has 2 Y at 3.06 Å (95° apart) and 3 Ba (2 at 3.53 and 1 at 3.57 Å). Te3 has 1 Ga at 2.73 Å, 2 Y at 3.16 Å and 3 Ba (2 at 3.70 and 1 at 3.89 Å). Te4 has 1 Y at 3.01 Å and 4 Ba (2 at 3.45 and 2 at 3.47 Å). Te5 has 1 Ga at 2.61 Å and 4 Ba (2 at 3.51 and 2 at 3.57 Å). The shortest Y–Ga distance is 3.95 Å.", "Formation energy: −1.320 eV per atom, from bcc Ba (space group Im-3m), hcp Y (space group P6_3/mmc), α-Ga (space group Cmce) and trigonal Te (space group P3_121).", "Magnetism: no moments survive from a start with parallel spins.", "Band gap (PBE): 0.45 eV, direct, at Γ. Spin–orbit coupling, which is left out, may narrow or close this gap. In our tests on 257 tellurides, pooled over methods from PBE and r²SCAN to hybrids and G₀W₀, it took 0.2 eV off the gap in the median, and up to 0.6."]}, "run_times": {"this_calculation": ["VASP, PBE single point, 2 runs (18 atoms): 3.1 min (10 k-points, spin-polarised, light settings) and 4.8 min (80 k-points) on 32 vCPUs (AMD EPYC).", "The learned potential PET-OMat, finite-difference Hessian to precondition DFT's relaxation, 2 runs (18 atoms): 9 to 10 s each on 4 vCPUs (Intel Xeon).", "VASP, PBE relaxation, 2 runs (18 atoms): 9.6 min (20 k-points, 11 steps) and 15 min (40 k-points, 4 steps) on 32 vCPUs.", "VASP, PBE single point with band energies (18 atoms, 40 k-points, bands at 82 k-points): 11 min on 32 vCPUs (Intel Xeon).", "Together these used 23 vCPU-hours."]}}